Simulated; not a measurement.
{"formula": "CuAu4ZnAl2", "space_group": "R-3m", "property": "electric field gradients and quadrupole couplings", "method": {"name": "r²SCAN", "program": "dft", "known_error": "These runs use's own PAW data, which differ from the ground state's."}, "notes": ["The gradients are for atoms at rest. Vzz is the tensor's principal value of largest size. A coupling is the size of eQVzz/h, for the isotope's tabulated quadrupole moment Q (Stone, IAEA, INDC(NDS)-0833, 2021). A site's number counts its element's sites in the structure's order.", "Spin–orbit coupling is left out, which can move the gradients at and beside Au. In our tests it moved some heavy elements' by next to nothing, and Bi's in Bi₂Se₃ by over half."], "caution": "Some of these results are doubtful; see the notes after them.", "structure": {"cell": {"a": 4.432, "c": 21.786}, "sites": [["Cu", "3a", 0, 0, 0], ["Au", "6c", 0, 0, 0.1252], ["Au", "6c", 0, 0, 0.3755], ["Zn", "3b", 0, 0, 0.5], ["Al", "6c", 0, 0, 0.2528]], "relaxed_in": "r²SCAN", "starting_structure": "a calculated one from the Alexandria database"}, "values": {"sites": {"Cu": {"Vzz_1e21_V_per_m2": -0.07, "asymmetry": 0.0, "isotope": "63Cu", "quadrupole_coupling_size_MHz": 0.363, "highest_NQR_line_MHz": 0.181}, "Au1": {"Vzz_1e21_V_per_m2": -3.05, "asymmetry": 0.0, "Vzz_axis": "along c (along its bonds to Al and Cu)", "isotope": "197Au", "quadrupole_coupling_size_MHz": 40.4, "highest_NQR_line_MHz": 20.2}, "Au2": {"Vzz_1e21_V_per_m2": 3.24, "asymmetry": 0.0, "Vzz_axis": "along c (along its bonds to Al and Zn)", "isotope": "197Au", "quadrupole_coupling_size_MHz": 42.9, "highest_NQR_line_MHz": 21.4}, "Zn": {"Vzz_1e21_V_per_m2": 0.06, "asymmetry": 0.0, "isotope": "67Zn", "quadrupole_coupling_size_MHz": 0.184, "highest_NQR_line_MHz": 0.055}, "Al": {"Vzz_1e21_V_per_m2": 0.14, "asymmetry": 0.0, "isotope": "27Al", "quadrupole_coupling_size_MHz": 0.502, "highest_NQR_line_MHz": 0.151}}}, "ground_state": {"method": "r²SCAN", "program": "dft", "energy_above_hull_meV_per_atom": 32, "magnetic_order": "none"}, "notes_on_the_results": {"notes": ["At Au1, a coarser mesh of k-points changes the gradient by 6%.", "By Löwdin's projections in the DFT code, Au1's d orbitals hold 9.68 electrons, and dxy + dx²−y² − (dxz + dyz)/2 − dz² is 0.00, with z along the axis of Vzz; Au2's d orbitals hold 9.67 electrons, and dxy + dx²−y² − (dxz + dyz)/2 − dz² is 0.00, with z along the axis of Vzz. These counts move charge from anions to cations, so they compare only between sites with like neighbours, and to about 0.03 electron. A positive imbalance makes Vzz more positive, but uneven p orbitals, which aren't counted, often outweigh it.", "The gradient at Au1 and Au2 is less sure than the known error says. Those of linear gold(I) were 11 to 38% too small, and those of square-planar gold(III) up to 1.9 mm/s off, most of all where the measured one is near zero.", "At Cu, Zn and Al, a coarser mesh of k-points may change the gradient by up to a quarter, or by 0.04 × 10²¹ V/m² where it is small."]}, "run_times": {"this_property": ["r²SCAN single point with electric field gradients (8 atoms, 4,000 k-points): 1.9 min on 4 vCPUs (Intel Xeon).", "r²SCAN single point with electric field gradients on a coarser k-mesh as a check (8 atoms, 1,372 k-points): 22 s on 4 vCPUs (Intel Xeon).", "r²SCAN single point (8 atoms, 864 k-points): 17 s on 4 vCPUs (AMD EPYC).", "Together these used 10 vCPU-minutes."]}}